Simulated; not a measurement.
{"formula": "Ba2La2Mg2TiWO12", "space_group": "P-3m1", "property": "electric field gradients and quadrupole couplings", "method": {"name": "r²SCAN", "program": "dft", "known_error": "In our tests on 74 crystals, 83 quadrupole couplings of various elements lay typically 10% from the measured ones, and within 25% four times in five, though small ones can be far off."}, "notes": ["The gradients are for atoms at rest. Vzz is the tensor's principal value of largest size. A coupling is the size of eQVzz/h, for the isotope's tabulated quadrupole moment Q (Stone, IAEA, INDC(NDS)-0833, 2021). A site's number counts its element's sites in the structure's order.", "Spin–orbit coupling is left out, which can move the gradients at and beside W. In our tests it moved some heavy elements' by next to nothing, and Bi's in Bi₂Se₃ by over half.", "We haven't compared a gradient at W1 and W2 with measurement, so the known error doesn't cover it.", "The remaining notes are on the crystal's structure and ground state.", "The gap in r²SCAN is typically 20 to 30% too narrow, by our tests."], "caution": "Some of these results are doubtful; see the notes after them.", "structure": {"cell": {"a": 5.634, "c": 27.583}, "sites": [["Ba", "2c", 0, 0, 0.372], ["Ba", "2d", "1/3", "2/3", 0.2848], ["Ba", "2d", "1/3", "2/3", 0.5432], ["La", "2c", 0, 0, 0.1226], ["La", "2d", "1/3", "2/3", 0.0403], ["La", "2d", "1/3", "2/3", 0.8022], ["Mg", "2c", 0, 0, 0.2447], ["Mg", "2d", "1/3", "2/3", 0.4142], ["Mg", "2d", "1/3", "2/3", 0.9197], ["Ti", "1a", 0, 0, 0], ["Ti", "2d", "1/3", "2/3", 0.163], ["W", "1b", 0, 0, 0.5], ["W", "2d", "1/3", "2/3", 0.6713], ["O", "6i", 0.1602, 0.8398, 0.4593], ["O", "6i", 0.1636, 0.8364, 0.9603], ["O", "6i", 0.1659, 0.8341, 0.2005], ["O", "6i", 0.1751, 0.8249, 0.7125], ["O", "6i", 0.4935, 0.5065, 0.6307], ["O", "6i", 0.4975, 0.5025, 0.1224]], "relaxed_in": "r²SCAN", "starting_structure": "a calculated one from the Materials Project"}, "values": {"sites": {"Ba1": {"Vzz_1e21_V_per_m2": 3.25, "asymmetry": 0.0, "isotope": "137Ba", "quadrupole_coupling_size_MHz": 18.5, "highest_NQR_line_MHz": 9.27}, "Ba2": {"Vzz_1e21_V_per_m2": 0.88, "asymmetry": 0.0, "isotope": "137Ba", "quadrupole_coupling_size_MHz": 5.0, "highest_NQR_line_MHz": 2.5}, "Ba3": {"Vzz_1e21_V_per_m2": 2.18, "asymmetry": 0.0, "isotope": "137Ba", "quadrupole_coupling_size_MHz": 12.4, "highest_NQR_line_MHz": 6.22}, "La1": {"Vzz_1e21_V_per_m2": -4.81, "asymmetry": 0.0, "Vzz_axis": "along c", "isotope": "139La", "quadrupole_coupling_size_MHz": 24.0, "highest_NQR_line_MHz": 5.14}, "La2": {"Vzz_1e21_V_per_m2": -1.98, "asymmetry": 0.0, "Vzz_axis": "along c", "isotope": "139La", "quadrupole_coupling_size_MHz": 9.88, "highest_NQR_line_MHz": 2.12}, "La3": {"Vzz_1e21_V_per_m2": 0.098, "asymmetry": 0.0, "Vzz_axis": "along c", "isotope": "139La", "quadrupole_coupling_size_MHz": 0.488, "highest_NQR_line_MHz": 0.105}, "Mg1": {"Vzz_1e21_V_per_m2": -0.077, "asymmetry": 0.0, "isotope": "25Mg", "quadrupole_coupling_size_MHz": 0.368, "highest_NQR_line_MHz": 0.11}, "Mg2": {"Vzz_1e21_V_per_m2": -0.28, "asymmetry": 0.0, "isotope": "25Mg", "quadrupole_coupling_size_MHz": 1.33, "highest_NQR_line_MHz": 0.398}, "Mg3": {"Vzz_1e21_V_per_m2": 0.27, "asymmetry": 0.0, "isotope": "25Mg", "quadrupole_coupling_size_MHz": 1.3, "highest_NQR_line_MHz": 0.39}, "Ti1": {"Vzz_1e21_V_per_m2": 0.93, "asymmetry": 0.0, "isotope": "49Ti", "quadrupole_coupling_size_MHz": 5.53, "highest_NQR_line_MHz": 1.18}, "Ti2": {"Vzz_1e21_V_per_m2": 1.61, "asymmetry": 0.0, "isotope": "49Ti", "quadrupole_coupling_size_MHz": 9.63, "highest_NQR_line_MHz": 2.06}, "W1": {"Vzz_1e21_V_per_m2": -3.05, "asymmetry": 0.0}, "W2": {"Vzz_1e21_V_per_m2": -4.13, "asymmetry": 0.0}, "O1": {"Vzz_1e21_V_per_m2": 1.39, "asymmetry": 0.04, "isotope": "17O", "quadrupole_coupling_size_MHz": 0.858, "highest_NQR_line_MHz": 0.257}, "O2": {"Vzz_1e21_V_per_m2": -2.38, "asymmetry": 0.06, "isotope": "17O", "quadrupole_coupling_size_MHz": 1.47, "highest_NQR_line_MHz": 0.442}, "O3": {"Vzz_1e21_V_per_m2": 1.72, "asymmetry": 0.81, "isotope": "17O", "quadrupole_coupling_size_MHz": 1.06, "highest_NQR_line_MHz": 0.29}, "O4": {"Vzz_1e21_V_per_m2": -1.01, "asymmetry": 0.62, "isotope": "17O", "quadrupole_coupling_size_MHz": 0.623, "highest_NQR_line_MHz": 0.176}, "O5": {"Vzz_1e21_V_per_m2": 1.3, "asymmetry": 0.26, "isotope": "17O", "quadrupole_coupling_size_MHz": 0.802, "highest_NQR_line_MHz": 0.237}, "O6": {"Vzz_1e21_V_per_m2": -2.18, "asymmetry": 0.43, "isotope": "17O", "quadrupole_coupling_size_MHz": 1.35, "highest_NQR_line_MHz": 0.392}}}, "ground_state": {"method": "r²SCAN", "program": "dft", "energy_above_hull_meV_per_atom": 45, "magnetic_order": "none"}, "notes_on_the_results": {"notes": ["Where the asymmetry is near 1, Vzz's sign and axis say little.", "The remaining notes are on the crystal's structure and ground state.", "Another structure of this formula, one from the Materials Project in space group C2/m, lies 25 meV per atom below the crystal."]}, "run_times": {"this_property": ["r²SCAN single point with electric field gradients (60 atoms, 98 k-points): 30 s on 16 vCPUs (Intel Xeon)."]}}